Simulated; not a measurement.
{"film": "amorphous InGaZnO₄ (cooled at 3 K/ps)", "defect": "one added H", "series": "Added H atoms in amorphous InGaZnO₄ (cooled at 3 K/ps), from site to site", "method": "Plane-wave PAW DFT in our DFT code, at the one k-point (¼, ¼, ¼) and at the film's own fixed lattice. r²SCAN found the structures, with the middle of a smooth cutoff at 330 eV in the searches and then at 540 eV. HSE06, DD-PBE0 and HISS are single points at those structures, at 510 eV. DD-PBE0 has 1/ε∞ = 0.275 of exact exchange, by the film's calculated ε∞, and HISS is a double range-separated hybrid. An even number of electrons was relaxed without spin, and then tested for a lower magnetic state in r²SCAN, but in the hybrids only at saddles with a narrow gap. \"HSE06, relaxed\" is no single point, but has each structure converged again in HSE06. At each charge DFT relaxed starting structures about the site, and for a full shell that stayed there a learned potential proposed more. The lowest form at the site was taken, which needn't be the lowest in the cell. Where hops were searched, it then settled, step by step, into any lower minimum that it reaches with its electrons kept, either over less than 0.2 eV or, if that minimum is no hop away, by a way no higher than its lowest hop. Values are for the settled form unless they say otherwise. H was searched throughout one sphere, of radius 3.5 Å about an O, so its forms lie at different places. At +1 it's a hydroxyl. At −1 it was searched as H⁻ on metal, and separately as a hydroxyl beside two electrons that metals trap within 4.2 Å of the H, and a level takes the lower of those in each method unless it says otherwise. That second search mostly began by drawing two metals together as the O between them made way. It had no learned potential, hops or settling, so how fast its form arises is unknown, and charge 0 wasn't started from it. A hop moves an O or H by over 1.5 Å to another site, or changes what an H is bonded to. It keeps any trapped electrons at every minimum and saddle on its way, and in r²SCAN has a barrier back of at least 0.15 eV. Its barrier is r²SCAN's highest saddle over the start, with no zero-point energy or correction for images. Where it has several, those within 0.1 eV of that one were tested too, and some lower ones, as where its prefactor is large. Its rate adds the waiting time over any of them that lengthens the wait by a quarter or more in some method. An untested one may still be the slowest. A rate is along that one way, and counts no time in any minimum but the start. A hop's end may fall further. A single hop may be undone, so these aren't the activation energies of diffusion. Climbing-image nudged elastic bands (NEBs) ran towards the likeliest neighbouring minima. A saddle was sought at each hump, and any that converged was relaxed down both sides, until saddles, or NEBs with no hump, joined the two ends, or a few rounds had run. The lowest hops found are given, with each sort of end in turn. Rates are from harmonic transition-state theory with quantum modes and no thermal expansion, times Skodje and Truhlar's tunnelling factor for a parabolic barrier. A prefactor is one saddle's rate divided by exp(−barrier/kT), so it includes the zero-point energy, which the barrier leaves out. Every method's rate has r²SCAN's prefactor, in which any other mode within 15 cm⁻¹ of zero counts as 15. The modes are the whole cell's, at the lower cutoff. Structures and charges are r²SCAN's. In, Ga and Zn count as bonded to O within 2.65, 2.35 and 2.5 Å, and to H within 2.45, 2.2 and 2.25. A bond to O is broken or made if it passes that by 0.15 Å on both sides. Coordinates are in Å from the O, the vacant site, the H or the middle of two H.", "film's_making": "The film is modelled by 8 cubic, periodic and stoichiometric cells of 168 atoms, with no surface and no hydrogen of their own. A learned potential cooled each from a melt, at 3 K/ps from 1,900 to 700 K, at no pressure. r²SCAN relaxed the cells to zero pressure, though a cube keeps a shear stress of about 1 GPa, and aged them: it put a vacancy (neutral, and +2) or a proton at each O, or a hydride beside each metal atom, relaxed, undid that and relaxed again, and kept any form that was over 0.04 eV lower with no O–O or metal–metal bond. A wider search can still find lower ones. A sputtered or ALD film isn't made so, and its structure may differ.", "known_errors": "At 34 sites r²SCAN's search was repeated with twice the effort and another seed. Of their 50 lowest barriers, 37 stayed within 0.05 eV. The rest moved by a median of 24%, and three several-fold, mostly as the defect began in another form. At the full cutoff and with opposite finite differences, 12 hops' r²SCAN prefactors moved by 0.08 of a decade (root mean square; 20%), but the harmonic approximation itself wasn't tested. Converged again in cells eight times as large, in r²SCAN at the lower cutoff, 61 barriers moved by 0.10 eV (root mean square; 12% of their mean), and most where the defect rearranges the film widely. Nine more had saddles whose filled level lay over r²SCAN's conduction edge or within 0.3 eV of it, and at least four of those ionised. Even with their electrons kept at the defect, the nine fell by 25% on average (17% in HSE06 at those structures), and two by over 75%. At the same structures, 31 r²SCAN barriers differed in VASP by 0.05 eV (root mean square; 6%). Against the RPA at the same structures, 36 barriers of defects with H were on average 12% lower in r²SCAN, and 7 to 8% in HSE06 and DD-PBE0, while HISS's scattered by 12%. For 24 of bare vacancies, the root mean square difference was 5% in HSE06 and DD-PBE0, 10% in r²SCAN and 14% in HISS. ", "lab_check": "We found no measurement of single hops in a film, or of H⁻'s, so only H⁺'s long-range diffusion was tested. For H⁺ in crystalline In₂O₃, HSE06's diffusivity at 450 °C was 6 times the measured one, within our bar of 30 times, but its activation energy was 44% (0.21 eV) too high, which misses our bar of 25%. In amorphous InGaZnO₄, HSE06's diffusivity (a geometric mean of eight cells) was off from four measured ones by a factor of 12 (from the logarithms' root mean square), within the bar of 30, being about 12 times too low at 100 °C and 19 times too high at 400. Its activation energy was 54% (0.44 eV) over the slope through those four, which misses the bar of 25%, and the other methods' were 46 to 68% over. The search was widened after the first comparison, in which HSE06 had a factor of 14 and 61%. The four are from one study, by way of a later paper's figure, of films rich in H whose ratio we took to be 1:1:1, and don't lie on one line: deuterium's slope up to 200 °C is 0.89 eV, and H's from 300 °C is 1.29. In crystalline ZnO, where we set no bar as measured slopes disagree, HSE06's diffusivity at 300 °C was about 85 times two measured ones, which traps may lower. Models of films' anneals and transistors' drift that were built on like calculations have missed their tests against measurements.", "cell": {"atoms": "In24 Ga24 Zn24 O96", "side_Å": 12.76, "film's_density_g/cm³": 5.88}, "site": "cell 4, site 98, an O that was chosen at random, apart from its cell's others", "charges": [{"charge": "+1", "start": {"hydrogen_is": "a hydroxyl", "hydrogen": [{"nearest_O_Å": 0.98, "next_O_Å": 1.81, "between_those_O_Å": 2.71, "nearest_O's_metals": "In at 2.12 Å (6 O), In at 2.14 Å (6 O)", "Bader_charge_e": 0.61}]}, "search": "20 relaxations at neighbouring places, 37 NEBs and 48 saddles", "hops": [{"hop": "the proton moves to another O", "saddles_on_the_way": 1, "H_moves_Å": [3.26], "film's_change": {"furthest_move": "O by 0.76 Å", "move_over_0.5_Å": "2 O", "bonds_broken": "1 In–O", "bonds_made": "1 In–O and 1 Ga–O"}, "saddle": {"its_unstable_mode_moves_most": "H", "hydrogen": [{"nearest_O_Å": 1.127, "next_O_Å": 1.34, "between_those_O_Å": 2.42, "nearest_O's_metals": "Ga at 1.93 Å (5 O), Ga at 2.07 Å (5 O), In at 2.29 Å (5 O)", "Bader_charge_e": 0.6}], "atoms_within_3.5_Å_of_the_moving_H_xyz": "H 0.00 0.00 0.00; O -0.51 0.57 -0.83; O 0.32 -1.08 0.74; Ga -1.42 -1.26 -1.12; In -0.94 -0.12 2.05; In 1.37 -0.02 -2.01; O 2.46 0.25 -0.22; O 0.21 1.70 1.80; O -2.36 -0.97 0.51; Ga -1.79 2.00 -1.06; O -0.18 -1.27 -2.59; In 2.31 -1.27 1.40; In 2.19 1.99 1.02", "imaginary_wavenumber_cm⁻¹": 727}, "end": {"hydrogen_is": "a hydroxyl", "hydrogen": [{"nearest_O_Å": 1.003, "next_O_Å": 1.63, "between_those_O_Å": 2.62, "nearest_O's_metals": "Ga at 1.92 Å (5 O), Ga at 2.21 Å (6 O), In at 2.33 Å (5 O)", "Bader_charge_e": 0.61}]}, "end_over_the_start_eV": {"r²SCAN": 0.47, "HSE06": 0.54, "DD-PBE0": 0.56, "HISS": 0.68, "HSE06, relaxed": 0.55}, "barrier_eV": {"r²SCAN": 1.0, "HSE06": 1.03, "DD-PBE0": 1.06, "HISS": 1.16, "HSE06, relaxed": 1.04}, "barrier's_range_across_methods": {"eV": 0.17, "percent_of_their_mean": 16}, "zero-point_change_eV": -0.11, "rates": {"100 °C": {"prefactor_THz": 210.0, "log10_of_the_rate_per_second": {"r²SCAN": 0.9, "HSE06": 0.3, "DD-PBE0": 0.0, "HISS": -1.4, "HSE06, relaxed": 0.3}, "range_in_decades": 2.3, "H's_rate_over_D's": 3.4}, "250 °C": {"prefactor_THz": 75.0, "log10_of_the_rate_per_second": {"r²SCAN": 4.3, "HSE06": 3.9, "DD-PBE0": 3.7, "HISS": 2.7, "HSE06, relaxed": 3.8}, "range_in_decades": 1.6, "H's_rate_over_D's": 2.4}, "400 °C": {"prefactor_THz": 45.0, "log10_of_the_rate_per_second": {"r²SCAN": 6.2, "HSE06": 5.9, "DD-PBE0": 5.7, "HISS": 4.9, "HSE06, relaxed": 5.9}, "range_in_decades": 1.3, "H's_rate_over_D's": 2.1}}}, {"hop": "the proton moves to another O", "saddles_on_the_way": 1, "H_moves_Å": [3.71], "film's_change": {"furthest_move": "O by 0.51 Å", "move_over_0.5_Å": "1 O and 1 In", "bonds_made": "1 In–O"}, "saddle": {"its_unstable_mode_moves_most": "H", "hydrogen": [{"nearest_O_Å": 1.123, "next_O_Å": 1.35, "between_those_O_Å": 2.37, "nearest_O's_metals": "In at 2.10 Å (5 O), In at 2.21 Å (5 O), In at 2.30 Å (6 O)", "Bader_charge_e": 0.58}], "atoms_within_3.5_Å_of_the_moving_H_xyz": "H 0.00 0.00 0.00; O 0.77 -0.60 0.55; O -0.53 0.34 -1.19; In 1.52 0.51 -1.32; In -0.86 -1.93 0.50; O -1.48 1.60 1.36; O 1.50 2.26 0.16; Ga 0.24 2.35 1.48; In -1.85 1.89 -1.03; O -2.65 -1.12 0.04; O -0.64 -1.46 2.66; In 1.46 -0.74 2.65; O 0.72 1.28 2.96; O 1.91 -1.52 -2.38; O -0.50 -3.09 -1.37", "imaginary_wavenumber_cm⁻¹": 729}, "end": {"hydrogen_is": "a hydroxyl", "hydrogen": [{"nearest_O_Å": 0.97, "next_O_Å": 2.22, "between_those_O_Å": 2.97, "nearest_O's_metals": "In at 2.19 Å (6 O), In at 2.30 Å (6 O), In at 2.42 Å (6 O)", "Bader_charge_e": 0.54}]}, "end_over_the_start_eV": {"r²SCAN": 0.56, "HSE06": 0.68, "DD-PBE0": 0.7, "HISS": 0.81, "HSE06, relaxed": 0.68}, "barrier_eV": {"r²SCAN": 1.07, "HSE06": 1.09, "DD-PBE0": 1.11, "HISS": 1.16, "HSE06, relaxed": 1.09}, "barrier's_range_across_methods": {"eV": 0.09, "percent_of_their_mean": 8}, "zero-point_change_eV": -0.09, "rates": {"100 °C": {"prefactor_THz": 220.0, "log10_of_the_rate_per_second": {"r²SCAN": -0.2, "HSE06": -0.4, "DD-PBE0": -0.6, "HISS": -1.3, "HSE06, relaxed": -0.4}, "range_in_decades": 1.2, "H's_rate_over_D's": 3.3}, "250 °C": {"prefactor_THz": 93.0, "log10_of_the_rate_per_second": {"r²SCAN": 3.6, "HSE06": 3.4, "DD-PBE0": 3.3, "HISS": 2.8, "HSE06, relaxed": 3.5}, "range_in_decades": 0.8, "H's_rate_over_D's": 2.4}, "400 °C": {"prefactor_THz": 59.0, "log10_of_the_rate_per_second": {"r²SCAN": 5.7, "HSE06": 5.6, "DD-PBE0": 5.5, "HISS": 5.1, "HSE06, relaxed": 5.6}, "range_in_decades": 0.6, "H's_rate_over_D's": 2.0}}}, {"hop": "the proton moves to another O", "saddles_on_the_way": 1, "H_moves_Å": [2.99], "film's_change": {"furthest_move": "O by 0.50 Å"}, "saddle": {"its_unstable_mode_moves_most": "H", "hydrogen": [{"nearest_O_Å": 1.027, "next_O_Å": 1.58, "between_those_O_Å": 2.48, "nearest_O's_metals": "Ga at 1.92 Å (4 O), Zn at 2.03 Å (4 O), In at 2.15 Å (6 O)", "Bader_charge_e": 0.61}], "atoms_within_3.5_Å_of_the_moving_H_xyz": "H 0.00 0.00 0.00; O -0.61 -0.80 0.19; O 1.20 0.48 -0.90; In 1.30 -1.66 0.66; Ga -1.38 -0.86 -1.56; In 0.09 2.22 -0.95; O 0.47 1.80 1.66; O -1.43 0.91 -1.98; Zn -2.20 -0.97 1.45; O -1.68 2.50 0.13; O -1.44 0.28 2.81; Ga -1.44 2.10 1.91; O 3.12 -0.75 0.73; O 1.41 -1.22 2.83; O -0.55 -1.14 -3.15; In 3.28 0.64 -0.86; O 1.49 -2.90 -1.18; O -2.70 -1.96 -1.06", "imaginary_wavenumber_cm⁻¹": 252}, "end": {"hydrogen_is": "a hydroxyl", "hydrogen": [{"nearest_O_Å": 0.979, "next_O_Å": 2.09, "between_those_O_Å": 3.04, "nearest_O's_metals": "Ga at 1.95 Å (4 O), Zn at 2.01 Å (4 O), In at 2.18 Å (6 O)", "Bader_charge_e": 0.59}]}, "end_over_the_start_eV": {"r²SCAN": 0.97, "HSE06": 1.06, "DD-PBE0": 1.08, "HISS": 1.22, "HSE06, relaxed": 1.06}, "barrier_eV": {"r²SCAN": 1.16, "HSE06": 1.2, "DD-PBE0": 1.22, "HISS": 1.33, "HSE06, relaxed": 1.2}, "barrier's_range_across_methods": {"eV": 0.17, "percent_of_their_mean": 14}, "zero-point_change_eV": -0.06, "rates": {"100 °C": {"prefactor_THz": 47.0, "log10_of_the_rate_per_second": {"r²SCAN": -2.0, "HSE06": -2.5, "DD-PBE0": -2.8, "HISS": -4.3, "HSE06, relaxed": -2.5}, "range_in_decades": 2.3, "H's_rate_over_D's": 1.6}, "250 °C": {"prefactor_THz": 32.0, "log10_of_the_rate_per_second": {"r²SCAN": 2.4, "HSE06": 2.0, "DD-PBE0": 1.8, "HISS": 0.7, "HSE06, relaxed": 2.0}, "range_in_decades": 1.7, "H's_rate_over_D's": 1.5}, "400 °C": {"prefactor_THz": 26.0, "log10_of_the_rate_per_second": {"r²SCAN": 4.8, "HSE06": 4.4, "DD-PBE0": 4.3, "HISS": 3.5, "HSE06, relaxed": 4.5}, "range_in_decades": 1.3, "H's_rate_over_D's": 1.4}}}]}, {"charge": "−1", "start": {"hydrogen_is": "H on metal", "hydrogen": [{"nearest_O_Å": 2.453, "its_metals": "Ga at 1.64 Å (4 O), Zn at 1.84 Å (4 O)", "Bader_charge_e": -0.48}]}, "search": "22 relaxations at neighbouring places, 13 NEBs and 21 saddles", "ionising": "It can give electrons to the conduction band, as it becomes a hydroxyl. In r²SCAN the lowest such way found has its top 1.02 eV over the start. That is only an upper bound, and has no rate, since the band lies well over its true edge at this k-point.", "hops": [{"hop": "H moves among the metals", "saddles_on_the_way": 2, "H_moves_Å": [3.27], "film's_change": {"furthest_move": "Zn by 0.96 Å", "move_over_0.5_Å": "1 Zn and 1 Ga", "bonds_broken": "1 Ga–O and 1 Zn–O", "bonds_made": "1 Ga–O and 1 Zn–O"}, "saddle": {"its_unstable_mode_moves_most": "H", "hydrogen": [{"nearest_O_Å": 1.814, "its_metals": "Ga at 1.51 Å (4 O), In at 1.94 Å (5 O)", "Bader_charge_e": -0.37}], "atoms_within_3.5_Å_of_the_moving_H_xyz": "H 0.00 0.00 0.00; Ga -0.06 1.39 -0.60; O -0.57 -1.45 0.93; In 1.56 -0.56 1.02; O 2.02 0.66 -0.88; O -1.95 1.31 0.05; Zn -2.33 -0.60 0.28; Zn -0.81 -2.52 -0.77; O 0.60 -2.05 -1.95; O 0.26 2.89 0.54; O -0.16 1.81 -2.34; O 1.75 1.17 2.30; O -2.64 -1.95 -1.04", "imaginary_wavenumber_cm⁻¹": 273}, "end": {"hydrogen_is": "H on metal", "hydrogen": [{"nearest_O_Å": 2.241, "its_metals": "Ga at 1.62 Å (4 O), In at 1.93 Å (6 O)", "Bader_charge_e": -0.45}]}, "end_over_the_start_eV": {"r²SCAN": 0.01, "HSE06": -0.04, "DD-PBE0": -0.06, "HISS": -0.15, "HSE06, relaxed": -0.03}, "barrier_eV": {"r²SCAN": 0.53, "HSE06": 0.52, "DD-PBE0": 0.51, "HISS": 0.42, "HSE06, relaxed": 0.53}, "barrier's_range_across_methods": {"eV": 0.11, "percent_of_their_mean": 22}, "zero-point_change_eV": 0.02, "rates": {"100 °C": {"prefactor_THz": 32.0, "log10_of_the_rate_per_second": {"r²SCAN": 6.4, "HSE06": 6.5, "DD-PBE0": 6.6, "HISS": 7.8, "HSE06, relaxed": 6.4}, "range_in_decades": 1.5, "H's_rate_over_D's": 1.1}, "250 °C": {"prefactor_THz": 44.0, "log10_of_the_rate_per_second": {"r²SCAN": 8.5, "HSE06": 8.6, "DD-PBE0": 8.8, "HISS": 9.6, "HSE06, relaxed": 8.6}, "range_in_decades": 1.1, "H's_rate_over_D's": 1.1}, "400 °C": {"prefactor_THz": 53.0, "log10_of_the_rate_per_second": {"r²SCAN": 9.8, "HSE06": 9.8, "DD-PBE0": 9.9, "HISS": 10.6, "HSE06, relaxed": 9.8}, "range_in_decades": 0.8, "H's_rate_over_D's": 1.2}}}, {"hop": "H moves among the metals", "saddles_on_the_way": 1, "H_moves_Å": [3.59], "film's_change": {"furthest_move": "Zn by 0.97 Å", "move_over_0.5_Å": "1 Zn and 1 Ga", "bonds_broken": "1 Zn–O", "bonds_made": "1 Ga–O and 2 Zn–O"}, "saddle": {"its_unstable_mode_moves_most": "H", "hydrogen": [{"nearest_O_Å": 2.104, "its_metals": "Zn at 1.67 Å (3 O), Zn at 1.69 Å (4 O)", "Bader_charge_e": -0.44}], "atoms_within_3.5_Å_of_the_moving_H_xyz": "H 0.00 0.00 0.00; Zn -1.55 0.60 0.03; Zn 0.00 -1.37 -0.98; O 1.43 0.93 1.23; O -2.04 -0.95 -1.11; In 1.05 -1.08 2.05; Ga 1.21 2.25 -0.07; O 0.15 -2.49 0.61; O -0.70 2.47 0.31; O 1.79 -0.81 -1.71; O -2.28 0.49 1.92; O 1.01 2.78 -1.82", "imaginary_wavenumber_cm⁻¹": 232}, "end": {"hydrogen_is": "H on metal", "hydrogen": [{"nearest_O_Å": 2.343, "its_metals": "In at 1.80 Å (4 O), Zn at 1.84 Å (4 O)", "Bader_charge_e": -0.42}]}, "end_over_the_start_eV": {"r²SCAN": -0.05, "HSE06": -0.09, "DD-PBE0": -0.1, "HISS": -0.16, "HSE06, relaxed": -0.08}, "barrier_eV": {"r²SCAN": 0.73, "HSE06": 0.81, "DD-PBE0": 0.83, "HISS": 0.96, "HSE06, relaxed": 0.81}, "barrier's_range_across_methods": {"eV": 0.24, "percent_of_their_mean": 29}, "zero-point_change_eV": -0.05, "rates": {"100 °C": {"prefactor_THz": 15.0, "log10_of_the_rate_per_second": {"r²SCAN": 3.4, "HSE06": 2.3, "DD-PBE0": 1.9, "HISS": 0.2, "HSE06, relaxed": 2.3}, "range_in_decades": 3.2, "H's_rate_over_D's": 1.3}, "250 °C": {"prefactor_THz": 12.0, "log10_of_the_rate_per_second": {"r²SCAN": 6.1, "HSE06": 5.3, "DD-PBE0": 5.1, "HISS": 3.8, "HSE06, relaxed": 5.3}, "range_in_decades": 2.3, "H's_rate_over_D's": 1.3}, "400 °C": {"prefactor_THz": 11.0, "log10_of_the_rate_per_second": {"r²SCAN": 7.6, "HSE06": 7.0, "DD-PBE0": 6.8, "HISS": 5.8, "HSE06, relaxed": 7.0}, "range_in_decades": 1.8, "H's_rate_over_D's": 1.2}}}]}], "note_on_the_runs": "A run of rough relaxations has up to four, with the time of all and the steps of the longest.", "run_times": ["rough r²SCAN relaxations of a search, in our DFT code, 11 runs (169 atoms): 133 to 472 s each on 8 vCPUs (AMD EPYC).", "rough r²SCAN bands, with their saddles and descents, in our DFT code, 50 runs (169 atoms): 137 to 1,999 s each on 8 vCPUs (AMD EPYC).", "r²SCAN saddle search and single point, in our DFT code, 6 runs (169 atoms): 261 to 449 s each on 8 vCPUs (AMD EPYC).", "single points in HSE06, DD-PBE0, HISS, with the search for lower states, in our DFT code, 8 runs (169 atoms): 43 to 78 s each on one H200.", "HSE06 saddle search and single point, in our DFT code, 5 runs (169 atoms): 25 to 32 s each on one H200.", "r²SCAN relaxation and single point, in our DFT code, 5 runs (169 atoms): 178 to 299 s each on 8 vCPUs (AMD EPYC).", "HSE06 relaxation and single point, in our DFT code, 5 runs (169 atoms): 20 to 26 s each on one H200.", "the whole cell's rough r²SCAN force constants, by finite differences, in our DFT code, 7 runs (169 atoms): 169 to 194 s each on one H200.", "single points in HSE06, DD-PBE0, HISS, with the search for lower states, in our DFT code, 2 runs (169 atoms): 44 to 45 s each on one H100."]}